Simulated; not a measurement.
{"formula": "CaIr4B4", "space_group": "P4_2/n", "property": "electric field gradients and quadrupole couplings", "method": {"name": "r²SCAN", "program": "dft", "known_error": "These runs use's own PAW data, which differ from the ground state's."}, "notes": ["The gradients are for atoms at rest. Vzz is the tensor's principal value of largest size. A coupling is the size of eQVzz/h, for the isotope's tabulated quadrupole moment Q (Stone, IAEA, INDC(NDS)-0833, 2021).", "Spin–orbit coupling is left out, which can move the gradients at and beside Ir. In our tests it moved some heavy elements' by next to nothing, and Bi's in Bi₂Se₃ by over half."], "caution": "Some of these results are doubtful; see the notes after them.", "values": {"sites": {"Ca": {"Vzz_1e21_V_per_m2": 2.43, "asymmetry": 0.0, "isotope": "43Ca", "quadrupole_coupling_size_MHz": 2.4, "highest_NQR_line_MHz": 0.514}, "Ir": {"Vzz_1e21_V_per_m2": 12.9, "asymmetry": 0.7, "Vzz_axis": "at 75° to its shortest bond (to B)", "isotope": "191Ir", "quadrupole_coupling_size_MHz": 254, "highest_NQR_line_MHz": 137}, "B": {"Vzz_1e21_V_per_m2": 1.44, "asymmetry": 0.65, "isotope": "11B", "quadrupole_coupling_size_MHz": 1.41, "highest_NQR_line_MHz": 0.753}}}, "structure": {"origin_choice": 2, "cell": {"a": 7.592, "c": 3.968}, "sites": [["Ca", "2a", 0.25, 0.25, 0.25], ["Ir", "8g", 0.0957, 0.6381, 0.1412], ["B", "8g", 0.0282, 0.9069, 0.1408]], "relaxed_in": "r²SCAN", "starting_structure": "a calculated one from the Alexandria database"}, "ground_state": {"method": "r²SCAN", "program": "dft", "energy_above_hull_meV_per_atom": 0, "magnetic_order": "none"}, "notes_on_the_results": {"notes": ["By Löwdin's projections in the DFT code, Ir's d orbitals hold 7.84 electrons, and dxy + dx²−y² − (dxz + dyz)/2 − dz² is −0.21, with z along the axis of Vzz. These counts move charge from anions to cations, so they compare only between sites with like neighbours, and to about 0.03 electron. A positive imbalance makes Vzz more positive, but uneven p orbitals, which aren't counted, often outweigh it.", "The gradient at Ir is less sure than the known error says.", "At Ca and B, a coarser mesh of k-points may change the gradient by up to a quarter, or by 0.04 × 10²¹ V/m² where it is small."]}, "run_times": {"this_property": ["r²SCAN single point with electric field gradients (18 atoms, 792 k-points): 2.1 min on 4 vCPUs (Intel Xeon).", "r²SCAN single point with electric field gradients on a coarser k-mesh as a check (18 atoms, 400 k-points): 39 s on 4 vCPUs (Intel Xeon).", "r²SCAN single point (18 atoms, 400 k-points): 16 s on 16 vCPUs (AMD EPYC).", "Together these used 15 vCPU-minutes."]}}